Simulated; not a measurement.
{"title": "As₂(g) → As₂*, on InSb(110)", "sort": "adsorption of a growth species", "process": "epitaxy on InSb from the vapour, or its doping, pretreatment or contamination", "equation": "As₂(g) → As₂*", "surface": "InSb(110): unreconstructed, and the face of cleavage rather than the usual one of growth. It is clean. In the equation, * marks a group on the surface.", "molecules": ["diarsenic"], "series": [{"series": "adsorption of a growth species, as the crystal changes (reaction: As₂(g) → As₂*; face: (110); cover: none)", "what_changes": "the crystal", "here": "InSb"}, {"series": "adsorption of a growth species, as the reaction changes (crystal: InSb; face: (110); cover: none)", "what_changes": "the reaction", "here": "As₂(g) → As₂*"}], "method": {"slab": "The slab has 5 atomic layers, and was built at the bulk's r²SCAN+rVV10 lattice constants. Its lowest layer is held, as is the underside's ending of H. The top's reconstruction and cover were chosen, and weren't tested against others. For this record DFT relaxed all but the 24 held atoms of the slab's 72 (In₃₀Sb₃₀H₁₂), in a periodic cell of 13.83 by 13.04 Å at 90° (1.80 nm²) that is 25 Å high.", "dft": "Plane-wave PAW DFT in our DFT code, with a cutoff of 510 eV (around which the plane waves fade out), a 2×2 mesh of k-points shifted from Γ by 0.5 and 0.5 of a step, Gaussian smearing of 0.02 eV and a dipole correction. Each gas is one molecule in a box, at the same cutoff. Structures were converged on r²SCAN+rVV10's own forces, to 0.03 eV/Å unless a doubt says otherwise, by our optimiser, in which a learned potential only chooses the next point. Each energy is then a single point with a search for lower electronic states, magnetic ones included. The values in HSE06-D3(BJ), rev-vdW-DF2, RPBE and ωB97M-V are such single points on r²SCAN+rVV10's structures, and not those methods' own minima or saddles. RPBE has no dispersion term, so can put a state that dispersion binds, as it does a large adsorbed molecule, far too high.", "search": "Where a state's sites or forms were searched, that was done with the potential PET-MAD (PET-MAD-S 1.6, learned from r²SCAN without spin), with D3(BJ) added. DFT relaxed the lowest few, and its lowest is given, passing over any that were seen to have split or swapped atoms. A lower form may exist."}, "known_errors": ["This sort of step hasn't been checked against measurements. Where 17 of our saddles' energies from the gas were set against experiments, mostly for small molecules on silicon and metals, r²SCAN+rVV10 was off by 0.38 eV on average (70% of their mean size), and too low in 16. On the same structures the error was 0.30 eV (55%) in rev-vdW-DF2, 0.28 eV (51%) in RPBE.", "On our structures, mostly of non-metals, VASP's single points repeated 133 of r²SCAN+rVV10's barriers to 0.008 eV on average (1% of their mean size), and 159 reaction energies to 0.012 eV (1%). A finer k-mesh moved such values by under 0.01 eV on average (under 1%), and by 0.17 eV at most.", "Energies are electronic ones, extrapolated to no smearing, with no zero-point, thermal or entropy terms and no spin–orbit coupling. They hold for this slab and coverage, and the slab's size wasn't varied for this case."], "doubts": ["Some of these results are doubtful; see the notes after them."], "values": [{"quantity": "adsorption energy", "definition": "The energy with the molecule in the lowest place that was found, less that of the surface and the molecule apart, so it's negative where it binds. No path from the gas was calculated.", "eV": {"r²SCAN+rVV10": -1.39, "HSE06-D3(BJ)": -1.75, "rev-vdW-DF2": -1.26, "RPBE": -0.49}, "agreement": "The slab's 3 methods with dispersion agree on the sign, and span 0.49 eV, or 35% of r²SCAN+rVV10's value. RPBE, without dispersion, has the same sign as r²SCAN+rVV10."}], "states": {"about": "All of these are r²SCAN+rVV10's, unless a key names another method. An atom's number is its place in the cell, and a bonded neighbour is any atom within about 1.3 times the sum of the covalent radii, which at a saddle can be a mere contact. A slab's gap and edges are those of the whole thin slab at its k-points, surface states and underside included, so they aren't the material's own. Those points omit Γ, so they can overstate even the slab's gap, and serve only to compare states. Where a molecule has no bound empty level, its LUMO is a state of its box. The dipole is the whole cell's, and is positive where its positive end is on top.", "each": [{"state": "the surface", "formula": "In₃₀Sb₃₀H₁₂", "forms_relaxed_by_dft": 1, "gap_eV": {"r²SCAN+rVV10": 1.44, "HSE06-D3(BJ)": 1.75}, "band_edges_from_the_vacuum_eV": {"r²SCAN+rVV10": {"highest_filled": -5.04, "lowest_empty": -3.59}, "HSE06-D3(BJ)": {"highest_filled": -5.16, "lowest_empty": -3.41}}, "dipole_e_Å": 0.25}, {"state": "As₂ in the gas", "formula": "As₂", "bonded_neighbours_Å": {"As1": "As2 2.09", "As2": "As1 2.09"}, "bader_charges_e": {"As1": 0.0, "As2": 0.0}, "homo_lumo_gap_eV": {"r²SCAN+rVV10": 3.47, "HSE06-D3(BJ)": 4.04}}, {"state": "As₂ on the surface", "formula": "In₃₀Sb₃₀As₂H₁₂", "forms_relaxed_by_dft": 8, "bonded_neighbours_Å": {"As73": "As74 2.39, Sb12 2.68, In7 2.91", "As74": "As73 2.39, In9 2.63, Sb21 2.73"}, "bader_charges_e": {"As73": -0.29, "As74": -0.29}, "gap_eV": {"r²SCAN+rVV10": 1.12, "HSE06-D3(BJ)": 1.42}, "band_edges_from_the_vacuum_eV": {"r²SCAN+rVV10": {"highest_filled": -4.98, "lowest_empty": -3.86}, "HSE06-D3(BJ)": {"highest_filled": -5.1, "lowest_empty": -3.68}}, "dipole_e_Å": 0.14, "positions_Å": "In7 13.31 6.57 16.44; In9 9.17 5.72 16.66; Sb12 11.74 11.00 16.54; Sb21 9.31 8.18 14.34; As73 11.75 8.62 17.78; As74 9.49 8.30 17.07"}]}, "notes_on_the_results": {"doubts": ["As DFT relaxed the state “As₂ on the surface”, In7–As73 formed."]}, "run_times": ["relaxations with the learned potential PET-MAD and D3(BJ) (74 atoms): 109 s on 8 vCPUs (AMD EPYC).", "r²SCAN+rVV10 relaxation in our DFT code, with the learned potential PET-MAD choosing the steps, 9 runs (72 to 74 atoms): 66 to 711 s each on 16 vCPUs (AMD EPYC, Intel Xeon).", "r²SCAN+rVV10 single point in our DFT code, with a search for lower electronic states, 9 runs (72 to 74 atoms): 191 to 671 s each on 16 vCPUs (AMD EPYC, AMD EPYC 9755, Intel Xeon, Intel Xeon 6975P-C).", "rev-vdW-DF2 single point in our DFT code, with a search for lower electronic states, 2 runs (72 to 74 atoms): 91 to 144 s each on 16 vCPUs (AMD EPYC, Intel Xeon).", "RPBE single point in our DFT code, with a search for lower electronic states, 2 runs (72 to 74 atoms): 76 to 212 s each on 16 vCPUs (AMD EPYC, Intel Xeon).", "HSE06-D3(BJ) single point in our DFT code, with a search for lower electronic states, 2 runs (72 to 74 atoms): 28 to 30 s each on one H100.", "a run of our DFT code that needed more memory (72 atoms): 2,420 s on 16 vCPUs (Intel Xeon).", "ωB97M-V single point in our DFT code, with a search for lower electronic states (72 atoms): 80 s on one H100.", "r²SCAN+rVV10 relaxation of a molecule in our DFT code, with the learned potential PET-MAD choosing the steps (2 atoms): 14 s on 8 vCPUs (AMD EPYC).", "r²SCAN+rVV10 single point of a molecule in our DFT code, with a search for lower electronic states (2 atoms): 20 s on 8 vCPUs (AMD EPYC).", "rev-vdW-DF2 single point of a molecule in our DFT code, with a search for lower electronic states (2 atoms): 10 s on 8 vCPUs (AMD EPYC).", "RPBE single point of a molecule in our DFT code, with a search for lower electronic states (2 atoms): 8 s on 8 vCPUs (AMD EPYC).", "HSE06-D3(BJ) single point of a molecule in our DFT code, with a search for lower electronic states (2 atoms): 11 s on 8 vCPUs (AMD EPYC).", "ωB97M-V single point of a molecule in our DFT code, with a search for lower electronic states (2 atoms): 32 s on 8 vCPUs (AMD EPYC)."]}